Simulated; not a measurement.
{"formula": "Cu3Au8Ga2", "space_group": "P2/m", "property": "relaxed structure and formation energy", "method": {"name": "r²SCAN", "program": "dft", "known_error": "On alloys and other crystals with few anions or none in our tests, it missed measured formation enthalpies by 0.05 eV per atom and volumes by 1.5% on average. Its competing phases and elements may have used any of our builds. Put on one zero, their energies agreed within 0.13 meV per atom in nine of ten, but about one magnetic run in fifty ended in another state."}, "notes": ["The values with spin–orbit coupling rest on a further run, with no atom moved. All the others leave it out.", "The hull is built from a list of measured and predicted phases of these elements, in the same method. Most of those were relaxed by a learned potential and then loosely by DFT, which in a few left the potential's cell as it was.", "In our tests the cohesive energies of 22 transition metals missed by 0.4 eV per atom on average, and a compound carries its elements' errors in proportion.", "The states at the Fermi level are averaged over about 0.1 eV.", "A label such as Cu1 counts that element's sites, in the structure's order.", "The formation energy is relative to fcc Cu, fcc Au and α-Ga.", "Our list of phases has no other structure of this formula, so none was compared."], "structure": {"cell": {"a": 8.037, "b": 3.978, "c": 8.062, "beta": 119.35}, "sites": [["Cu", "1a", 0, 0, 0], ["Cu", "2n", 0.2366, 0.5, 0.2362], ["Au", "2m", 0.1246, 0, 0.3777], ["Au", "2m", 0.3785, 0, 0.1241], ["Au", "2n", 0.1331, 0.5, 0.8675], ["Au", "2n", 0.387, 0.5, 0.6124], ["Ga", "2m", 0.2557, 0, 0.7423]], "relaxed_in": "r²SCAN", "before_relaxation": {"source": "a calculated one from the Alexandria database", "space_group": "P2/m", "cell": {"a": 7.885, "b": 4.096, "c": 8.018, "beta": 115.68}, "sites": [["Cu", "1a", 0, 0, 0], ["Cu", "2n", 0.2379, 0.5, 0.2335], ["Au", "2m", 0.1261, 0, 0.3748], ["Au", "2m", 0.38, 0, 0.1176], ["Au", "2n", 0.1342, 0.5, 0.8662], ["Au", "2n", 0.3874, 0.5, 0.6086], ["Ga", "2m", 0.2534, 0, 0.735]]}}, "values": {"formation_energy_eV_per_atom": -0.041, "energy_above_hull_meV_per_atom": 61, "cohesive_energy_eV_per_atom": 3.48, "band_gap_eV": 0.0, "states_at_fermi_level_per_eV_per_atom": 0.36, "unenhanced_sommerfeld_coefficient_mJ_per_K2_per_mol_of_atoms": 0.84, "density_g_per_cm3": 14.09, "volume_Å3_per_atom": 17.28, "magnetic_order": "none", "formation_energy_with_spin_orbit_eV_per_atom": -0.05, "band_gap_with_spin_orbit_eV": 0.0, "states_at_fermi_level_with_spin_orbit_per_eV_per_atom": 0.36, "dimensions_of_bonding": 3, "is_polar": false, "nearest_neighbours_Å": {"Au–Ga": 2.59, "Cu–Au": 2.65}, "neighbours": {"Cu1": "8 Au (4 at 2.70 and 4 at 2.71 Å) and 4 Cu at 2.77 Å [cuboctahedron]", "Cu2": "8 Au (1 at 2.65, 6 at 2.66 and 1 at 2.67 Å) and 2 Cu at 2.77 Å", "Au1 and Au2": "2 Ga at 2.59 to 2.73 Å, 3 Cu at 2.66 to 2.70 Å and 4 Au at 2.84 to 2.85 Å", "Au3": "2 Ga at 2.63 Å, 4 Cu (1 at 2.66, 1 at 2.67 and 2 at 2.71 Å) and 4 Au at 2.85 Å", "Au4": "2 Cu at 2.65 and 2.66 Å, 2 Ga at 2.69 Å and 5 Au (2 at 2.84, 2 at 2.85 and 1 at 3.13 Å)", "Ga": "8 Au at 2.59 to 2.73 Å [distorted cube]"}, "shortest_distances_of_other_pairs_Å": {"Cu–Ga": 3.57, "Ga–Ga": 3.98}, "lowest_mixture_of_other_formulas": [{"formula": "Cu2Au3", "space_group": "I4/mmm", "share_of_atoms": 0.385, "formation_energy_eV_per_atom": -0.05, "structure_is_from": "Alexandria"}, {"formula": "Au3Ga2", "space_group": "Pnma", "share_of_atoms": 0.385, "formation_energy_eV_per_atom": -0.187, "structure_is_from": "Alexandria"}, {"formula": "CuAu2", "space_group": "I4/mmm", "share_of_atoms": 0.231, "formation_energy_eV_per_atom": -0.046, "structure_is_from": "Alexandria"}], "energy_above_that_mixture_meV_per_atom": 61}, "notes_on_the_results": {"notes": ["DFT reaches this structure both by itself and after a learned potential has taken the relaxation's first steps. No distortion of lower symmetry was looked for, except any that an order of spins or orbitals brings, so the crystal may be unstable against one.", "The crystal's structure is within 0.1 Å of space group Cmmm.", "No lower state came from starting with parallel spins."]}, "run_times": {"relaxation_and_ground_state": ["The learned potential PET-MAD, first guess at the structure, which DFT may not use (13 atoms): 14 s on 4 vCPUs (Intel Xeon).", "r²SCAN single point, 3 runs (13 atoms): from 30 s (144 k-points, light settings) to 40 s (48 k-points, spin-polarised) on 4 vCPUs (Intel Xeon), summing to 1.8 min.", "r²SCAN single point, 2 runs (13 atoms, 144 k-points, spin-polarised, light settings): 6 to 14 s each on 16 vCPUs.", "r²SCAN relaxation, 4 runs (13 atoms): from 17 s (64 k-points, 8 steps) to 2.0 min (384 k-points, 9 steps) on 16 vCPUs (Intel Xeon), summing to 3.5 min.", "r²SCAN single point with band energies (13 atoms, 200 k-points, bands at 256 k-points): 15 s on 16 vCPUs (AMD EPYC).", "r²SCAN single point with density of states (13 atoms, 96 k-points, 768-point k-mesh for the density of states): 40 s on 16 vCPUs (Intel Xeon).", "r²SCAN+SOC single point with density of states (13 atoms, 96 k-points, 768-point k-mesh for the density of states): 97 s on 16 vCPUs (Intel Xeon).", "Together these used 1.8 vCPU-hours."]}}